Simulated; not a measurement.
{"material": "amorphous SiO₂/largely crystalline HfO₂ with an oxide layer of 50% Nb and 50% Sc, at 10.9×10¹⁴ cations/cm²", "family": "thinner and thicker dipole layers between amorphous silica and largely crystalline hafnia", "design": {"dopant": "Nb", "codopant": "Sc", "share": 50, "cations": 12}, "added_cations_1e14_per_cm2": {"Nb": 5.44, "Sc": 5.44}, "method": "Learned potentials made this structure. NEP89 quenched the two films, and PET-MAD relaxed them, and then, with every mass set to 25 u, melted the middle of the stack at 5000 K, held it at 3200 K for 4.5 ps, cooled it to 1400 K in 9 ps and then to 100 K, and relaxed it. r²SCAN at 500 eV (PAW, Γ point, dipole correction) then relaxed it for up to 12 steps, towards 0.12 eV/Å. Atoms tagged 0 stayed where the potentials put them, and those tagged 2 moved as one body. The undoped stacks' and crystalline oxides' values were calculated beforehand in the DFT code, with the same PAW files. A threshold shift is the vacuum step of a blank, which is the same stack with a layer of HfO₂, less this stack's. The blank's layer has as many cations as this one. What HSE06 adds to the blank is taken from a blank with eight. No cell was tested for whether bonds still join the silica to the hafnia.", "check_against_measurements": "At this dose the method failed its check. With La, Al and Y, mean shifts from the blank were 0.37 V off, where predicting no shift gives 0.29, though the three came out in the measured order. From the stack with no layer, which wasn't the check's zero, they were 0.20 V off. The measured values were interpolated or scaled from other doses, and the other elements and quantities are unchecked at this one. No measured shift was compared for Nb. Measured with Sc alone, in other stacks: −0.05 V for a whole film of its oxide, with fixed charge taken out (Adachi et al., ECS Transactions 11(4), 157, 2007).", "limits": "There is no silicon channel, gate metal or fixed charge, and the layer was put at the interface by hand. The potentials have no explicit long-range electrostatics. PET-MAD's energies favour large dipoles more than r²SCAN's do, so it probably exaggerates differences between layers. The slab's free faces can set its gap. The melt's height is fixed by an assumed volume for each oxide, which the added thickness mostly repeats.", "note": "This is one small glass. Its step scatters from glass to glass by 0.6 to 1.2 V, depending on the layer, so only the mean of many is a prediction. A state's shares are as the DFT code divides it among the atoms, and another division would give other shares.", "zero_of_the_shifts": "The blank only adds HfO₂ to HfO₂, which should shift nothing, yet its vacuum step lies 0.41 ± 0.05 V from that of the stack with no layer, for an unknown cause. So the zero of these shifts is unsure by about that much, and those from the blank were mostly more negative than the measured ones. This layer's mean shift is negative from the blank and positive from the stack with no layer, so the calculation doesn't show which way it moves a threshold.", "threshold_shift_of_all_cells_V": {"mean": -0.199, "standard_error": 0.065, "cells": 128, "mean_from_the_stack_with_no_layer": 0.211}, "r2SCAN": {"vacuum_step_hafnia_less_silica_eV": -1.551, "slab_gap_eV": 3.125, "highest_filled_state_shares": {"Si": 0.0, "O": 0.94, "Hf": 0.05, "Sc": 0.0, "Nb": 0.0}, "lowest_empty_state_shares": {"Si": 0.0, "O": 0.32, "Hf": 0.03, "Sc": 0.01, "Nb": 0.64}, "threshold_shift_V": -0.062, "largest_force_left_eV_per_angstrom": 0.071, "dopants": {"Nb": {"effective_coordination_number": 4.55, "oxygen_bond_angstrom": 1.91, "share_of_its_oxygens_on_Si": 0.21, "share_of_its_oxygens_on_Hf": 0.38}, "Sc": {"effective_coordination_number": 4.87, "oxygen_bond_angstrom": 2.066, "share_of_its_oxygens_on_Si": 0.32, "share_of_its_oxygens_on_Hf": 0.46}}, "Si_O_Si_bridges": 42, "oxygens_on_one_Si": 12, "O_O_bonds": 0}, "structure_from_the_learned_potentials": {"cell_angstrom": [10.5, 10.5, 31.0], "elements": "Si O Si O O Si Si O Si O O O O Si O Si O O O O Si O Si O O Si Si Si O O O O Si O O Si O O O Si O O O Si O Si O O O O O O O Si Si O O O O O O O Si Si Si O Si O O Si O O Hf Hf Hf Hf Hf O O O Hf Hf O Hf Hf O O O O O O Hf O O O O O O Hf Hf O Hf O O O O O O Hf O O O Hf O Hf O Hf Hf O O O O O Hf O Hf O O O O O Hf Hf O Hf Hf O O O O O O O O O Sc O Sc O Sc O Nb O O O O O Nb Nb Sc Nb O Sc Sc O O O O O Nb O O O O O O Nb O O O", "tags": "111100101001000000000101111000010101001010100010101100110001111111110011222122222111221121121212111112121112121222121121221212121221122121112122111111111111111111111111111111111111", "positions_angstrom": [[7.124, 4.778, 9.297], [5.989, 2.527, 12.225], [9.15, 10.473, 11.305], [10.156, 1.135, 11.899], [0.617, 8.298, 5.948], [5.634, 7.336, 8.629], [5.01, 3.114, 11.048], [6.863, 6.361, 9.079], [7.874, 8.13, 12.721], [8.092, 10.269, 8.025], [0.619, 5.64, 6.084], [5.07, 8.054, 9.981], [3.835, 1.949, 5.458], [0.667, 4.243, 6.914], [4.625, 6.351, 7.803], [8.202, 0.136, 6.43], [4.425, 3.103, 7.7], [7.179, 9.641, 5.618], [0.771, 4.534, 8.513], [8.822, 2.155, 8.659], [4.677, 1.736, 8.538], [5.879, 4.066, 10.053], [8.435, 2.931, 7.292], [1.99, 9.598, 10.625], [3.6, 2.325, 16.237], [3.234, 5.462, 11.681], [0.992, 1.921, 11.193], [1.352, 7.004, 6.544], [7.817, 1.752, 6.307], [5.42, 7.312, 5.457], [9.778, 3.491, 6.592], [10.481, 6.27, 10.384], [3.579, 0.453, 6.101], [5.83, 1.309, 14.536], [2.006, 3.444, 6.482], [4.969, 7.924, 11.607], [9.753, 10.49, 5.95], [1.272, 7.04, 8.178], [4.537, 6.393, 11.891], [5.799, 8.831, 6.023], [3.843, 8.829, 12.334], [2.869, 7.014, 5.996], [1.016, 1.311, 9.698], [7.788, 0.97, 9.073], [6.238, 1.427, 8.862], [0.658, 9.84, 6.446], [8.387, 4.726, 10.303], [2.009, 0.063, 5.891], [1.642, 4.431, 14.954], [0.725, 9.852, 8.055], [7.848, 0.608, 10.627], [8.364, 7.133, 11.555], [3.978, 0.544, 7.679], [3.627, 3.347, 6.304], [2.136, 5.979, 14.628], [9.953, 9.654, 10.2], [5.976, 8.555, 7.616], [4.214, 4.76, 5.705], [7.401, 4.099, 7.815], [2.206, 5.701, 12.951], [8.693, 9.583, 12.563], [4.216, 2.03, 10.089], [9.2, 5.778, 11.253], [1.148, 5.892, 9.354], [6.809, 2.296, 13.625], [0.868, 3.469, 11.426], [0.881, 10.17, 9.601], [0.858, 9.652, 13.327], [4.566, 9.791, 5.54], [4.319, 6.324, 6.2], [8.203, 1.538, 13.616], [2.508, 5.761, 10.255], [6.797, 4.398, 24.012], [9.384, 2.645, 25.11], [4.134, 9.647, 25.103], [2.025, 4.202, 19.48], [9.386, 9.645, 25.108], [8.238, 0.898, 25.536], [5.388, 6.146, 23.527], [2.666, 6.147, 23.723], [1.55, 4.398, 24.014], [5.149, 6.313, 21.42], [6.626, 0.78, 21.815], [10.258, 2.795, 21.455], [9.384, 6.144, 25.109], [5.428, 4.401, 25.486], [1.184, 9.805, 19.874], [3.898, 7.916, 21.048], [0.178, 7.9, 25.476], [0.929, 7.855, 21.757], [3.508, 2.56, 19.612], [1.551, 7.898, 24.006], [8.617, 2.592, 19.964], [8.236, 4.398, 25.538], [0.906, 6.956, 14.905], [0.177, 4.393, 25.484], [9.268, 0.477, 18.513], [9.354, 0.925, 21.668], [0.118, 5.919, 21.324], [2.514, 0.892, 20.299], [4.072, 0.968, 21.581], [6.8, 7.893, 24.008], [3.709, 9.907, 19.431], [2.663, 2.65, 23.726], [9.107, 4.422, 21.897], [1.398, 8.669, 17.705], [1.007, 2.229, 19.85], [0.139, 2.64, 23.528], [4.969, 2.928, 21.323], [7.918, 6.144, 23.716], [6.345, 7.995, 21.932], [5.385, 2.656, 23.527], [6.801, 0.898, 24.008], [2.663, 9.648, 23.715], [10.443, 9.678, 21.473], [5.427, 0.899, 25.475], [7.964, 0.555, 20.232], [5.214, 9.672, 21.407], [8.237, 7.891, 25.536], [9.295, 7.984, 17.674], [7.913, 2.65, 23.721], [2.987, 7.902, 25.533], [8.817, 5.614, 15.733], [4.134, 2.649, 25.113], [8.875, 6.55, 20.444], [1.548, 0.898, 24.009], [3.956, 7.725, 18.226], [2.987, 0.896, 25.534], [8.808, 9.225, 20.44], [0.136, 9.649, 23.522], [5.428, 7.898, 25.479], [2.396, 8.107, 19.522], [1.652, 2.707, 16.012], [2.987, 4.401, 25.543], [4.136, 6.148, 25.112], [7.793, 4.519, 20.297], [5.386, 9.644, 23.52], [6.11, 3.118, 19.661], [1.323, 4.277, 21.832], [3.936, 4.636, 21.133], [0.143, 6.143, 23.529], [0.899, 1.067, 17.116], [0.177, 0.893, 25.482], [7.91, 9.645, 23.726], [6.535, 8.056, 17.906], [0.455, 4.008, 13.257], [2.259, 1.374, 12.066], [4.829, 3.006, 18.049], [9.877, 9.714, 15.724], [4.435, 6.062, 17.101], [4.796, 9.372, 16.178], [4.479, 0.67, 15.584], [3.531, 4.686, 18.139], [9.53, 5.114, 12.676], [3.824, 3.959, 11.76], [3.507, 6.256, 15.402], [8.096, 5.415, 18.236], [7.66, 4.315, 16.194], [5.134, 9.371, 18.075], [9.615, 7.471, 15.507], [0.031, 9.896, 17.467], [3.158, 0.252, 14.374], [10.002, 2.525, 18.363], [9.844, 0.541, 14.063], [1.115, 3.654, 17.64], [8.609, 2.941, 16.924], [1.363, 0.824, 21.947], [6.371, 6.129, 19.889], [10.384, 4.387, 19.775], [2.402, 10.046, 12.533], [0.408, 2.208, 14.472], [6.452, 4.399, 21.881], [5.877, 4.541, 16.952], [6.987, 3.659, 14.512], [1.684, 6.237, 19.81], [6.26, 9.945, 19.64], [8.044, 7.169, 18.817], [5.174, 0.871, 17.559], [6.316, 8.377, 12.368], [8.184, 7.754, 14.223]]}, "structure_after_r2SCAN": {"cell_angstrom": [10.5, 10.5, 31.0], "elements": "Si O Si O O Si Si O Si O O O O Si O Si O O O O Si O Si O O Si Si Si O O O O Si O O Si O O O Si O O O Si O Si O O O O O O O Si Si O O O O O O O Si Si Si O Si O O Si O O Hf Hf Hf Hf Hf O O O Hf Hf O Hf Hf O O O O O O Hf O O O O O O Hf Hf O Hf O O O O O O Hf O O O Hf O Hf O Hf Hf O O O O O Hf O Hf O O O O O Hf Hf O Hf Hf O O O O O O O O O Sc O Sc O Sc O Nb O O O O O Nb Nb Sc Nb O Sc Sc O O O O O Nb O O O O O O Nb O O O", "tags": "111100101001000000000101111000010101001010100010101100110001111111110011222122222111221121121212111112121112121222121121221212121221122121112122111111111111111111111111111111111111", "positions_angstrom": [[7.113, 4.774, 9.291], [5.934, 2.404, 12.142], [9.105, 10.386, 11.282], [10.096, 1.047, 11.897], [0.617, 8.298, 5.948], [5.634, 7.336, 8.629], [4.98, 3.087, 11.014], [6.863, 6.361, 9.079], [7.838, 8.044, 12.681], [8.092, 10.269, 8.025], [0.619, 5.64, 6.084], [5.046, 8.039, 9.977], [3.835, 1.949, 5.458], [0.667, 4.243, 6.914], [4.625, 6.351, 7.803], [8.202, 0.136, 6.43], [4.425, 3.103, 7.7], [7.179, 9.641, 5.618], [0.771, 4.534, 8.513], [8.822, 2.155, 8.659], [4.677, 1.736, 8.538], [5.873, 4.055, 10.054], [8.435, 2.931, 7.292], [1.944, 9.503, 10.591], [3.401, 2.164, 16.135], [3.222, 5.421, 11.675], [0.936, 1.848, 11.222], [1.352, 7.004, 6.544], [7.817, 1.752, 6.307], [5.42, 7.312, 5.457], [9.778, 3.491, 6.592], [10.493, 6.262, 10.386], [3.579, 0.453, 6.101], [5.686, 1.238, 14.487], [2.006, 3.444, 6.482], [4.939, 7.888, 11.599], [9.753, 10.49, 5.95], [1.272, 7.04, 8.178], [4.525, 6.354, 11.878], [5.799, 8.831, 6.023], [3.815, 8.792, 12.332], [2.869, 7.014, 5.996], [0.955, 1.256, 9.724], [7.788, 0.97, 9.073], [6.238, 1.427, 8.862], [0.658, 9.84, 6.446], [8.396, 4.705, 10.265], [2.009, 0.063, 5.891], [1.636, 4.252, 14.894], [0.725, 9.852, 8.055], [7.828, 0.562, 10.612], [8.331, 7.111, 11.472], [3.978, 0.544, 7.679], [3.627, 3.347, 6.304], [2.114, 5.821, 14.611], [9.915, 9.578, 10.179], [5.976, 8.555, 7.616], [4.214, 4.76, 5.705], [7.401, 4.099, 7.815], [2.191, 5.644, 12.934], [8.643, 9.501, 12.541], [4.175, 2.014, 10.065], [9.191, 5.765, 11.213], [1.152, 5.887, 9.348], [6.691, 2.189, 13.565], [0.8, 3.392, 11.468], [0.839, 10.121, 9.599], [0.752, 9.51, 13.274], [4.566, 9.791, 5.54], [4.319, 6.324, 6.2], [8.073, 1.417, 13.585], [2.506, 5.73, 10.247], [6.184, 4.131, 23.791], [8.772, 2.378, 24.89], [3.521, 9.38, 24.882], [1.657, 3.998, 19.366], [8.774, 9.377, 24.887], [7.625, 0.631, 25.315], [4.775, 5.879, 23.306], [2.054, 5.88, 23.502], [0.938, 4.131, 23.793], [4.586, 6.028, 21.201], [6.052, 0.531, 21.548], [9.716, 2.547, 21.242], [8.771, 5.876, 24.889], [4.815, 4.134, 25.266], [0.649, 9.575, 19.612], [3.349, 7.633, 20.848], [-0.435, 7.633, 25.256], [0.35, 7.612, 21.538], [3.07, 2.275, 19.42], [0.938, 7.631, 23.786], [8.149, 2.387, 19.724], [7.624, 4.131, 25.317], [0.838, 6.737, 14.897], [-0.436, 4.126, 25.263], [8.849, 0.326, 18.322], [8.784, 0.658, 21.419], [-0.428, 5.663, 21.098], [2.006, 0.647, 20.094], [3.504, 0.69, 21.424], [6.187, 7.626, 23.787], [3.236, 9.659, 19.286], [2.051, 2.383, 23.506], [8.554, 4.155, 21.668], [0.885, 8.324, 17.505], [0.56, 2.044, 19.71], [-0.474, 2.373, 23.307], [4.45, 2.614, 21.123], [7.305, 5.877, 23.496], [5.78, 7.717, 21.706], [4.772, 2.389, 23.306], [6.188, 0.631, 23.788], [2.051, 9.381, 23.494], [9.9, 9.422, 21.234], [4.814, 0.632, 25.254], [7.444, 0.35, 19.968], [4.665, 9.39, 21.177], [7.625, 7.624, 25.315], [8.801, 7.828, 17.557], [7.3, 2.382, 23.501], [2.374, 7.634, 25.313], [8.726, 5.419, 15.686], [3.522, 2.382, 24.892], [8.298, 6.305, 20.32], [0.935, 0.63, 23.788], [3.438, 7.536, 18.025], [2.374, 0.629, 25.313], [8.285, 8.969, 20.139], [-0.477, 9.382, 23.302], [4.815, 7.631, 25.258], [1.879, 7.855, 19.294], [1.458, 2.532, 15.936], [2.374, 4.134, 25.323], [3.523, 5.881, 24.892], [7.246, 4.289, 20.086], [4.774, 9.376, 23.299], [5.674, 2.803, 19.526], [0.762, 4.03, 21.655], [3.373, 4.335, 20.92], [-0.47, 5.876, 23.309], [0.683, 0.855, 17.064], [-0.435, 0.626, 25.261], [7.297, 9.378, 23.505], [5.974, 7.631, 17.651], [0.331, 3.951, 13.269], [2.2, 1.269, 12.065], [4.457, 2.832, 17.884], [9.605, 9.577, 15.631], [4.325, 5.881, 17.132], [4.564, 9.174, 15.982], [4.316, 0.524, 15.478], [3.236, 4.504, 18.071], [9.478, 5.12, 12.652], [3.81, 3.921, 11.752], [3.481, 6.102, 15.382], [7.686, 5.285, 18.073], [7.439, 4.206, 16.083], [4.668, 9.086, 17.88], [9.536, 7.266, 15.467], [-0.309, 9.76, 17.38], [2.948, 0.159, 14.343], [9.632, 2.404, 18.2], [9.704, 0.412, 14.015], [0.796, 3.474, 17.504], [8.306, 2.752, 16.716], [0.794, 0.526, 21.72], [5.773, 5.829, 19.638], [9.916, 4.17, 19.559], [2.3, 9.923, 12.49], [0.216, 2.122, 14.422], [5.885, 4.158, 21.673], [5.616, 4.261, 16.844], [6.848, 3.604, 14.365], [1.206, 5.999, 19.653], [5.813, 9.564, 19.423], [7.571, 7.045, 18.68], [4.767, 0.597, 17.486], [6.285, 8.332, 12.358], [8.142, 7.592, 14.16]]}, "run_times": ["melt and quench of 2 cells with the learned potential PET-MAD, 64 runs (180 atoms): 2,268 to 5,567 s each on 4 vCPUs (AMD EPYC, Intel Xeon).", "r²SCAN relaxation, 128 runs (180 atoms): 93 to 1,139 s each on 16 vCPUs (AMD EPYC, Intel Xeon).", "HSE06 single point, 4 runs (180 atoms): 490 to 1,133 s each on 16 vCPUs (AMD EPYC, Intel Xeon)."]}